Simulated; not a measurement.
{"series": "Permittivity and gap: perovskite ATiO₃ with 1 Ge for Ti in 8 formula units, stress-free", "what_changes": "A", "about": "These values are gathered from the members' own records, and the series may have further members that aren't given here. A pair of members is compared in the methods that have both. The methods disagree on it if two put it in opposite orders, each by more than any stated margin, and it's otherwise too close to tell if one is within that margin. Signs are counted likewise. A percentage is null where the mean size is within the margin. Agreement between methods doesn't show that they're right.", "quantities": [{"quantity": "1000 over the mean static permittivity", "methods_and_checks": [{"for": ["Ba"], "about": "DFT in VASP at 0 K, in small ordered cells, from structures that the learned potential PET-MAD proposed. Each functional has its own relaxations. A ferroelectric cell's permittivity is that of one frozen domain. So a dopant or strain that makes it more polar can lower it here, and yet raise it at room temperature, by bringing the Curie point nearer. No such permittivity has a check against measurements. Of the checks against measurements that bear on such cells, r²SCAN+rVV10 passed 2 and missed 3, as the members' records say. It missed the check of changes with doping and alloying. A doped cell is one arrangement in one shape of cell, either of which can decide the sign of a change."}, {"for": ["Ca"], "about": "DFT in VASP at 0 K, in small ordered cells, from structures that the learned potential PET-MAD proposed. Each functional has its own relaxations. A ferroelectric cell's permittivity is that of one frozen domain. So a dopant or strain that makes it more polar can lower it here, and yet raise it at room temperature, by bringing the Curie point nearer. No such permittivity has a check against measurements. Of the checks against measurements that bear on such cells, r²SCAN+rVV10 passed 2 and missed 3, as the members' records say. It missed the check of changes with doping and alloying. A doped cell is one arrangement in one shape of cell, either of which can decide the sign of a change. Undoped CaTiO₃'s permittivity in r²SCAN+rVV10 is about 290 to 590 along its axes, against a measured 170 at room temperature (quoted by Železný and others)."}, {"for": ["Sr"], "about": "DFT in VASP at 0 K, in small ordered cells, from structures that the learned potential PET-MAD proposed. Each functional has its own relaxations. A ferroelectric cell's permittivity is that of one frozen domain. So a dopant or strain that makes it more polar can lower it here, and yet raise it at room temperature, by bringing the Curie point nearer. No such permittivity has a check against measurements. Of the checks against measurements that bear on such cells, r²SCAN+rVV10 passed 2 and missed 3, as the members' records say. It missed the check of changes with doping and alloying. A doped cell is one arrangement in one shape of cell, either of which can decide the sign of a change. Undoped SrTiO₃ is slightly ferroelectric here in r²SCAN+rVV10 and PBEsol, but not in the LDA, so a change that undoes this can raise its permittivity. The real crystal isn't polar even when cold, because of its ions' quantum motion, which is left out here."}], "members": [{"member": "Ba", "note": "By formal charges, its ions' shifts give a polarisation in µC/cm² of 17.4 in r²SCAN+rVV10, 16.6 in PBEsol and 11.5 in the LDA. Its own record lists a doubt.", "r²SCAN+rVV10": 15.0, "PBEsol": 13.5, "LDA": 8.8}, {"member": "Ca", "note": "Its own record lists a doubt.", "r²SCAN+rVV10": 5.1, "PBEsol": 3.4, "LDA": 8.5}, {"member": "Sr", "note": "By formal charges, its ions' shifts give a polarisation in µC/cm² of 0 in r²SCAN+rVV10, 2.7 in PBEsol and 0 in the LDA. Its own record lists a doubt.", "r²SCAN+rVV10": 2.0, "PBEsol": 0.8, "LDA": 4.0}], "agreement": {"margin": 0.3, "all methods": {"on_each_member's_sign": {"agree": 3, "disagree": 0}, "on_each_pair's_order": {"agree": 2, "disagree": 0, "too_close_to_tell": 1}}, "PBEsol against r²SCAN+rVV10": {"on_each_member's_sign": {"agree": 3, "disagree": 0}, "on_each_pair's_order": {"agree": 3, "disagree": 0}, "mean_difference": -1.47, "mean_absolute_difference_as_percent_of_the_mean_size": 19.9, "mean_absolute_difference_in_changes_between_members_as_percent_of_their_mean_size": 3.8}, "LDA against r²SCAN+rVV10": {"on_each_member's_sign": {"agree": 3, "disagree": 0}, "on_each_pair's_order": {"agree": 2, "disagree": 0, "too_close_to_tell": 1}, "mean_difference": -0.267, "mean_absolute_difference_as_percent_of_the_mean_size": 52.5, "mean_absolute_difference_in_changes_between_members_as_percent_of_their_mean_size": 73.8}}}, {"quantity": "the permittivity between fields of ±1 MV/cm along the most polarisable axis", "methods_and_checks": ["DFT in VASP at 0 K, in small ordered cells, from structures that the learned potential PET-MAD proposed. Each functional has its own relaxations. Of the checks against measurements that bear on such cells, r²SCAN+rVV10 passed none and missed 1, as the members' records say. A doped cell is one arrangement in one shape of cell, either of which can decide the sign of a change."], "members": [{"member": "Ba", "note": "The field switches it in every functional. Its own record lists a doubt.", "r²SCAN+rVV10": 242.0, "PBEsol": 239.0, "LDA": 206.0}, {"member": "Ca", "note": "Its own record lists a doubt.", "r²SCAN+rVV10": 134.0, "PBEsol": 148.0, "LDA": 105.0}, {"member": "Sr", "note": "The field switches it in PBEsol. Its own record lists a doubt.", "r²SCAN+rVV10": 172.0, "PBEsol": 198.0, "LDA": 153.0}], "agreement": {"margin": 6.2, "all methods": {"on_each_member's_sign": {"agree": 3, "disagree": 0}, "on_each_pair's_order": {"agree": 3, "disagree": 0}}, "PBEsol against r²SCAN+rVV10": {"on_each_member's_sign": {"agree": 3, "disagree": 0}, "on_each_pair's_order": {"agree": 3, "disagree": 0}, "mean_difference": 12.3, "mean_absolute_difference_as_percent_of_the_mean_size": 7.8, "mean_absolute_difference_in_changes_between_members_as_percent_of_their_mean_size": 26.9}, "LDA against r²SCAN+rVV10": {"on_each_member's_sign": {"agree": 3, "disagree": 0}, "on_each_pair's_order": {"agree": 3, "disagree": 0}, "mean_difference": -28.0, "mean_absolute_difference_as_percent_of_the_mean_size": 15.3, "mean_absolute_difference_in_changes_between_members_as_percent_of_their_mean_size": 15.7}}}, {"quantity": "the gap, in eV", "methods_and_checks": ["DFT in VASP at 0 K, in small ordered cells, from structures that the learned potential PET-MAD proposed. Each functional has its own relaxations, but for the hybrids and any G₀W₀, which are on the r²SCAN+rVV10 structures. Of the checks against measurements that bear on such cells, HSE06 passed 1 and missed none, as the members' records say. A doped cell is one arrangement in one shape of cell, either of which can decide the sign of a change."], "members": [{"member": "Ba", "note": "Its own record lists a doubt.", "r²SCAN+rVV10": 2.68, "PBEsol": 2.26, "LDA": 2.08, "HSE06": 3.8, "dielectric-dependent hybrid": 3.81}, {"member": "Ca", "note": "Its own record lists a doubt.", "r²SCAN+rVV10": 2.88, "PBEsol": 2.49, "LDA": 2.49, "HSE06": 4.05, "dielectric-dependent hybrid": 4.01}, {"member": "Sr", "note": "Its own record lists a doubt.", "r²SCAN+rVV10": 2.36, "PBEsol": 2.02, "LDA": 2.03, "HSE06": 3.49, "dielectric-dependent hybrid": 3.46}], "agreement": {"margin": 0.02, "all methods": {"on_each_member's_sign": {"agree": 3, "disagree": 0}, "on_each_pair's_order": {"agree": 3, "disagree": 0}}, "PBEsol against r²SCAN+rVV10": {"on_each_member's_sign": {"agree": 3, "disagree": 0}, "on_each_pair's_order": {"agree": 3, "disagree": 0}, "mean_difference": -0.383, "mean_absolute_difference_as_percent_of_the_mean_size": 14.5, "mean_absolute_difference_in_changes_between_members_as_percent_of_their_mean_size": 15.4}, "LDA against r²SCAN+rVV10": {"on_each_member's_sign": {"agree": 3, "disagree": 0}, "on_each_pair's_order": {"agree": 3, "disagree": 0}, "mean_difference": -0.44, "mean_absolute_difference_as_percent_of_the_mean_size": 16.7, "mean_absolute_difference_in_changes_between_members_as_percent_of_their_mean_size": 51.9}, "HSE06 against r²SCAN+rVV10": {"on_each_member's_sign": {"agree": 3, "disagree": 0}, "on_each_pair's_order": {"agree": 3, "disagree": 0}, "mean_difference": 1.14, "mean_absolute_difference_as_percent_of_the_mean_size": 43.2, "mean_absolute_difference_in_changes_between_members_as_percent_of_their_mean_size": 9.6}, "dielectric-dependent hybrid against r²SCAN+rVV10": {"on_each_member's_sign": {"agree": 3, "disagree": 0}, "on_each_pair's_order": {"agree": 3, "disagree": 0}, "mean_difference": 1.12, "mean_absolute_difference_as_percent_of_the_mean_size": 42.4, "mean_absolute_difference_in_changes_between_members_as_percent_of_their_mean_size": 5.8}}}]}